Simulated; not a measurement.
{"property": "migration barrier, by several methods", "host": "ZrO2", "host_structure": "monoclinic", "defect": "interstitial W", "charge": 2, "unpaired_electrons": 0, "definition": "The highest point of the lowest path that was found on which the guest can travel without end in at least one direction, counted from the defect's lowest form (a form is a relaxed local minimum), at a fixed charge and spin. As for diffusion in equilibrium, the path needn't pass through that form, though a guest that starts there has to get out of it first. The guest may take a host atom's site while that atom stays beside it (within 3.3 Å for the lowest form, unless the path has a lower one, and about 4.7 Å on the way, or 0.3 Å more in the larger cell). It leaves out the energy to form the defect, and any trapping at others. That path is r²SCAN's, for travel along [1 0 1]. A rough first look in r²SCAN tried the charges +6, +5, +4, +3 and +2. This one was taken as the lowest of those over part of the gap. It needn't be the stable one at a given Fermi level.", "in_every_method": "The structures are r²SCAN's, in fixed supercells on the host's r²SCAN lattice, and the other methods' values are at those. A method shares the doubts of those that it builds on. There is no zero-point, thermal or spin–orbit term, and the two functionals have no added dispersion term. The values are for supercells with no spin polarisation, and a state with opposite moments on two parts of the defect can be lower. A charged cell has a uniform background, and no correction, which would nearly cancel in a barrier.", "check_against_measurements": "The only measured barriers of interstitials in oxides were of H, Li and He in TiO₂, SnO₂ and In₂O₃. The methods agreed far better with each other than with those. The search can miss a lower form or path, which no later method would mend, and a measured barrier can include trapping or be along a harder direction.", "methods": [{"method": "r²SCAN", "program": "dft", "how": "Plane-wave PAW DFT, on the host's r²SCAN lattice, with the supercell fixed and all atoms free. Forms were relaxed from many starts and joined by climbing-image elastic bands, in r²SCAN at 420 eV, in 96 sites with one mean-value k-point. The search then went on from its low forms and hops in 240 sites with the Γ point. In all it took 175 relaxations and 131 bands in r²SCAN. r²SCAN's barrier is from single points on the deciding structures, at 520 eV with one mean-value k-point. Those runs were made earlier, and aren't among the times below.", "known_error": "It missed 5 measured barriers in oxides by 0.42 eV on average (at worst 1.16 too low).", "barrier_eV": 3.08}, {"method": "HSE06", "program": "dft", "how": "r²SCAN's value, plus the change from r²SCAN to HSE06 in self-consistent single points, in 96 sites at 520 eV with one mean-value k-point.", "known_error": "It missed 5 measured barriers in oxides by 0.44 eV on average (at worst 1.17 too low).", "barrier_eV": 3.2}, {"method": "RPA+ on r²SCAN's orbitals", "program": "dft", "how": "r²SCAN's value, plus the change from r²SCAN to exact exchange with random-phase correlation and a local short-range correction, evaluated once on r²SCAN's orbitals. That is for the whole cell of 96 sites at 500 eV, without the cores' correlation, at the one k-point (½, ½, 0).", "known_error": "It missed 5 measured barriers in oxides by 0.47 eV on average (at worst 1.16 too low). Another k-point moved its change by up to 0.24 eV in a test with a small gap, and by 0.03 or less in four others.", "barrier_eV": 3.23, "each_run_with_its_scf": ["37.5 minutes on 32 vCPUs, with 25 GiB", "30.1 minutes on 32 vCPUs, with 25 GiB"]}, {"method": "RPA+ on HSE06's orbitals", "program": "dft", "how": "HSE06's value, plus the change from HSE06 to exact exchange with random-phase correlation and a local short-range correction, evaluated once on HSE06's orbitals. That is for the whole cell of 96 sites at 500 eV, without the cores' correlation, at the one k-point (½, ½, 0).", "known_error": "It missed 5 measured barriers in oxides by 0.47 eV on average (at worst 1.16 too low). Other k-points moved its change by up to 0.05 eV in five hops in Si and Ge.", "barrier_eV": 3.26, "each_run_with_its_scf": ["37.9 minutes on 32 vCPUs, with 38 GiB", "42.0 minutes on 32 vCPUs, with 38 GiB"]}, {"method": "CCSD(T) embedded in RPA+", "program": "dft", "how": "The value in RPA+ on HSE06's orbitals, plus the change when coupled cluster with singles, doubles and perturbative triples replaces it for a region around the defect, in the same cell and at the same k-point. It keeps about 8 to 11 virtual natural orbitals for each occupied one, with an MP2 correction for more. The rest of the crystal stays in RPA+.", "known_error": "It missed 5 measured barriers in oxides by 0.46 eV on average (at worst 1.13 too low). A larger region or more virtual orbitals moved it by up to 0.03 eV in five simple closed-shell hops.", "why_null": "It wasn't run, since a region of whole shells, with all the nearest neighbours of the atoms that change, would have over about 48 occupied orbitals, the limit that was set for these machines' memory.", "barrier_eV": null}], "structures": {"about": "r²SCAN's places in the smaller cell, in Å, of the atoms near the change, at the minimum and then at the saddle, where like atoms are paired by nearness. The saddle needn't lie beside the minimum, so the arrows needn't show a single hop, and an atom's periodic image may be nearer to the guest than the place that is shown.", "unit_cell_ang": [[5.154, 0.0, 0.0], [0.0, 5.226, 0.0], [-0.872, 0.0, 5.259]], "supercell_ang": [[-1.744, 0.0, 10.518], [9.436, 0.0, 5.259], [-0.872, 10.451, 5.259]], "atoms": ["W 0.00 0.00 0.00 → 1.40 0.13 0.95", "Zr 2.77 -0.04 1.06 → 3.84 0.20 -0.01", "O 1.55 -1.21 -0.69 → 1.58 -1.06 -0.51", "O 1.58 1.59 2.27 → 1.61 1.46 2.30", "O 4.44 1.06 1.39 → 4.61 1.15 1.48", "O 0.88 -0.92 1.72 → 0.86 -1.27 2.20", "O 3.90 -1.56 0.36 → 3.91 -1.76 0.38", "O -0.84 1.21 1.43 → -0.76 1.11 1.54", "O 1.85 1.31 -0.36 → 2.15 1.49 -0.44", "O 3.36 -0.70 2.98 → 3.46 -0.70 3.26", "O -1.31 -1.61 0.49 → -1.19 -1.51 0.40", "O -0.41 1.77 -1.14 → -0.24 2.03 -1.35", "O 4.30 -0.65 -2.26 → 4.23 -0.59 -2.05", "O -0.72 -0.65 -2.00 → -0.83 -0.67 -2.25", "O 4.84 1.92 -1.23 → 4.83 1.83 -1.16", "Zr 1.10 0.41 -2.27 → 0.85 0.45 -2.10", "Zr 0.49 2.72 0.67 → 0.40 2.65 0.56", "Zr -2.57 0.01 1.15 → -2.43 -0.03 1.11", "Zr 0.48 -2.79 0.64 → 0.44 -2.79 0.68", "Zr 0.02 0.44 3.33 → -0.12 0.41 3.47", "Zr 3.19 -2.22 -1.59 → 3.18 -2.39 -1.60", "Zr 6.03 0.41 -1.93 → 6.19 0.41 -2.03", "O 6.72 -1.06 -0.51 → 6.66 -1.05 -0.52", "Zr 5.62 2.60 0.68 → 5.74 2.68 0.69"]}, "run_times": ["r²SCAN single point, in the DFT code, 2 runs (97 atoms): 11 to 12 s each on 16 vCPUs (AMD EPYC).", "HSE06 single point, in the DFT code, 2 runs (97 atoms): 74 to 96 s each on 16 vCPUs (AMD EPYC).", "RPA+ single point on r²SCAN's orbitals, in the DFT code, 2 runs (97 atoms): 1,810 to 2,251 s each on 32 vCPUs (AMD EPYC).", "RPA+ single point on HSE06's orbitals, in the DFT code, 2 runs (97 atoms): 2,272 to 2,524 s each on 32 vCPUs (AMD EPYC)."]}